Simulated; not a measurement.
{"film": "amorphous InGaZnO₄ of low density (5.24 g/cm³)", "defect": "an oxygen vacancy", "method": "Plane-wave PAW DFT in VASP 6.6.1, with the potentials In_d, Ga_d_GW, Zn, O and H, at 450 eV, in a periodic amorphous cell of about 72 metal atoms, made self-consistent at the one k-point (¼, ¼, ¼). Each run begins with a rough one in PBEsol, which in a charged cell gives a BRMIX warning, as it starts from neutral atoms. Every run is a single point at a structure that r²SCAN relaxed in our DFT code, in a cell that a learned potential had quenched. A defect's structure is a minimum from a search about one site. It needn't be the lowest there, nor its charge the stable one. The cell has one defect for about 100 O, and a uniform background cancels any charge. Its O are matched to the perfect film's by the least movement, which also names any vacant site, and a distance from the defect is from the nearest of that site and its H. r²SCAN and LAK are meta-GGAs, and HSE06 is a screened hybrid. A quadrupole coupling, as NMR sees it, is C_Q = eQV_zz/h, where V_zz is the largest principal value in size of the electric field gradient at the nucleus, with the atoms at rest and no spin. η is that tensor's asymmetry, from 0 to 1, and near 1 the sign of C_Q means little. Q is 2.85783 for ²H, −25.58 for ¹⁷O, 772 for ¹¹⁵In, 107 for ⁷¹Ga and 122 for ⁶⁷Zn, in mb (Pyykkö, Mol. Phys. 116, 1328, 2018), the last good to 8%. The cores are frozen, so their polarisation is left out. The atoms described are any H, any hydroxyl's O, the nearest metal to any H on metal and, where electrons are trapped, the nearby metal or pair of metals whose spheres gain most s electrons in r²SCAN. Beside an H, those must also match the metals that hold the electrons in our DFT code. If that leaves no O or no metal, the most changed one is added, which is that within 4 Å whose 1s level the defect moves most, up or down. In, Ga and Zn count as bonded to O within 2.65, 2.35 and 2.5 Å, and to H within 2.45, 2.2 and 2.25, and H to O within 1.3.", "film's_making": "The film is modelled by 8 cubic, periodic and stoichiometric cells of 168 atoms, with no surface and no hydrogen of their own. A learned potential cooled each from a melt, at 10 K/ps from 1,900 to 700 K, in a swollen box that it then released, which left it less dense, with wider voids. r²SCAN relaxed the cells to zero pressure, though a cube keeps a shear stress of about 1 GPa, and aged them: it put a vacancy (neutral, and +2) or a proton at each O, or a hydride beside each metal atom, relaxed, undid that and relaxed again, and kept any form that was over 0.04 eV lower with no O–O or metal–metal bond. A wider search can still find lower ones. A sputtered or ALD film isn't made so, and its structure may differ.", "known_errors": "Against PySCF's r²SCAN with all electrons in 11 small molecules, the gradients at In, Ga and Zn were on average 10 to 12% too small with the usual potentials, and 2 to 4% with semicore ones, which free the next s and p shells. With either they were about 4% too small at O, and 3% too large at H. In four cells of amorphous InGaZnO₄, semicore potentials raised In's by 10%, Ga's by 9% and Zn's by 4%. No value here is corrected for that. In five defects' cells with the usual potentials, a cutoff of 600 eV or four k-points moved an element's in r²SCAN by under 1% on average. No larger cell was tried, and no second code has repeated a film.", "lab_check": "Against seven measured couplings of Zn, Ga and O in crystalline oxides and hydroxides, r²SCAN's median miss was 20%, which misses our bar of 15%, LAK's 20% and HSE06's 18%. r²SCAN's were 20 to 26% too small at three Ga, 43% at the one Zn, and up to 17% too large at three O. With semicore potentials, which we tried afterwards, its median miss was 18%. We found none at In or H, or in a film.", "series": "Quadrupole couplings: oxygen vacancies in amorphous InGaZnO₄ of low density (5.24 g/cm³)", "cell": {"name": "cell 3, site 144, from a later search", "atoms_with_no_defect": "In24 Ga24 Zn24 O96", "side_Å": 13.47, "film's_density_g/cm³": 5.24}, "charge": "0", "metals_about_the_vacant_site_in_the_perfect_film": "In2Zn2", "atoms_within_4_Å_of_the_defect_or_described_below,_by_their_numbers_in_this_cell,_xyz_in_Å": "the vacant site: 0.00 0.00 0.00; In 20: 0.27 -0.66 1.96; In 19: 2.02 -0.65 -0.18; Zn 59: 0.71 2.36 0.14; Zn 54: -1.74 1.01 -1.60; O 96: 0.19 1.70 2.07; O 119: -2.60 0.83 0.25; O 131: -0.81 2.51 -0.97; O 162: 2.42 1.46 -0.36; O 128: -2.54 -2.17 0.43; O 114: -1.34 -1.24 3.05; O 103: 2.82 -1.19 -1.99; O 147: 1.46 -2.39 2.34; Ga 41: -3.60 -0.67 0.68; O 164: 1.87 0.07 3.44; O 123: 3.70 -0.47 1.37; O 85: -2.57 0.19 -3.02", "about_this_form": ["The film doesn't go back once this defect is undone, so its changes include a lasting rearrangement."], "nuclei": [{"nucleus": "¹⁷O of atom 147", "is": "the most changed O within 4 Å", "neighbours_(and_how_many_O_each_metal_has)": "Ga at 1.87 Å (4 O), Ga at 1.91 Å (5 O), In at 2.14 Å (4 O)", "from_the_defect_Å": 3.65, "in_the_perfect_film": "Ga at 2.02 Å (5 O), Ga at 2.08 Å (4 O), In at 2.14 Å (4 O), In at 2.24 Å (5 O)", "moved_from_there_Å": 1.07, "in_the_perfect_film_in_r²SCAN": {"C_Q_MHz": -3.12, "η": 0.52}, "C_Q_MHz": {"r²SCAN": 4.1, "LAK": 3.83, "HSE06": 4.34}, "η": {"r²SCAN": 0.58, "LAK": 0.53, "HSE06": 0.58}}, {"nucleus": "¹¹⁵In of atom 19", "is": "a metal with a share of the trapped electrons", "neighbours": "O at 2.05, 2.16 and 2.30 Å; nearest metal In at 2.76 Å", "from_the_defect_Å": 2.13, "in_the_perfect_film": "O at 1.99, 2.11, 2.12 and 2.14 Å; nearest metal In at 3.11 Å", "moved_from_there_Å": 0.27, "s_electrons_gained_in_r²SCAN": 0.15, "in_the_perfect_film_in_r²SCAN": {"C_Q_MHz": -297, "η": 0.89}, "C_Q_MHz": {"r²SCAN": -362, "LAK": -367, "HSE06": -389}, "η": {"r²SCAN": 0.65, "LAK": 0.64, "HSE06": 0.62}}, {"nucleus": "¹¹⁵In of atom 20", "is": "a metal with a share of the trapped electrons", "neighbours": "O at 2.03, 2.14, 2.29 and 2.37 Å; nearest metal In at 2.76 Å", "from_the_defect_Å": 2.09, "in_the_perfect_film": "O at 2.02, 2.18, 2.20, 2.21 and 2.24 Å; nearest metal Ga at 3.07 Å", "moved_from_there_Å": 0.44, "s_electrons_gained_in_r²SCAN": 0.09, "in_the_perfect_film_in_r²SCAN": {"C_Q_MHz": -194, "η": 0.43}, "C_Q_MHz": {"r²SCAN": -324, "LAK": -328, "HSE06": -345}, "η": {"r²SCAN": 0.59, "LAK": 0.56, "HSE06": 0.56}}], "other_atoms_within_4_Å": {"columns": "the atom (and its neighbours), its distance from the defect in Å, C_Q in MHz in the perfect film in r²SCAN, the same here in r²SCAN, LAK and HSE06, and η here in r²SCAN", "rows": ["Zn 59 (4 O, was 5 O) 2.47 23.7 21.4 21.8 22.0 0.34", "Zn 54 (3 O) 2.57 46.3 47.5 48.0 48.3 0.89", "O 96 (In2GaZn) 2.69 2.89 3.00 2.87 3.11 0.56", "O 119 (Ga2Zn) 2.74 3.85 -3.87 -3.62 -4.06 0.94", "O 131 (InZn2, was InGa2Zn) 2.81 1.03 4.29 4.01 4.45 0.33", "O 162 (In3Zn) 2.85 1.14 -2.08 -1.99 -2.07 0.75", "O 128 (GaZn2) 3.37 4.42 4.78 4.48 4.93 0.34", "O 114 (InZn3) 3.55 4.03 -2.91 -2.67 -3.14 0.94", "O 103 (InGaZn) 3.65 5.81 4.96 4.53 5.16 0.78", "Ga 41 (4 O) 3.73 10.3 6.6 6.5 6.7 0.63", "O 164 (InGa2Zn) 3.91 2.23 -2.82 -2.64 -2.95 0.73", "O 123 (In2GaZn, was InGaZn) 3.97 4.70 2.15 2.08 2.26 0.74", "O 85 (GaZn2) 3.98 5.04 4.43 4.13 4.54 0.59"]}, "run_times": ["r²SCAN ground state, with core levels and field gradients, in VASP, 2 runs (167 to 168 atoms): 705 to 925 s each on 16 vCPUs (AMD EPYC, Intel Xeon).", "LAK ground state, with core levels and field gradients, in VASP (167 atoms): 775 s on 16 vCPUs (Intel Xeon).", "HSE06 ground state, with core levels and field gradients, in VASP (167 atoms): 2,631 s on 16 vCPUs (Intel Xeon)."]}